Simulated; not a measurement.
{"formula": "Mg5Rh6Si", "space_group": "Cmmm", "property": "orbital make-up of the electronic states", "method": {"name": "r²SCAN, with Löwdin's projections of the states", "program": "our DFT code", "known_error": "In our tests on 61 crystals, our DFT code and VASP agreed within 0.05 eV on a centre and 1 point on a share nine times in ten, but another choice of orbitals often changes a share by 10 to 60% of itself, and typically moves a centre by 0.1 eV, or by 0.3 for an early metal's d and 0.7 for a metal's p."}, "notes": ["Our DFT code projects the states on free atoms' orbitals, made orthogonal by Löwdin's method, and our own script averages over energy, so counts and shares are approximate.", "A shell's centre is the mean energy of the middle 80% of its filled states, over all its element's atoms, and its marks are the means around their 10% and 90% points. Its count includes its share of the bonds, so a formally empty shell has one too.", "Energies are from the Fermi level, and states are counted down to −12 eV, or −17 for Si 3p. A shell may have gaps between its marks, so its centre is a mean and needn't be a level. Weight in a distant band can pull a mark far out, and the centre too.", "Densities of states are of both spins, and are converged to about 5%, except beside narrow peaks and in dips. Those at the Fermi level are averaged over about 0.1 eV, so beside a steep edge they take in its tail.", "The rest of the states lies in shells that aren't named, such as most elements' outer s, or in no orbital, as between the atoms. Most metals' empty p shells aren't projected on, so their neighbours' counts and shares take in part of that weight."], "structure": {"cell": {"a": 4.318, "b": 12.912, "c": 6.119}, "sites": [["Mg", "2a", 0, 0, 0], ["Mg", "4i", 0, 0.3323, 0], ["Mg", "4j", 0, 0.3283, 0.5], ["Rh", "4l", 0, 0.5, 0.2685], ["Rh", "8n", 0, 0.1579, 0.2598], ["Si", "2d", 0, 0, 0.5]], "relaxed_in": "r²SCAN", "starting_structure": "a calculated one from the Alexandria database"}, "values": {"filled_shells": {"Rh 4d": {"electrons_per_atom": 8.8, "centre_eV": -2.09, "lower_mark_eV": -3.9, "upper_mark_eV": -0.7}, "Si 3p": {"electrons_per_atom": 2.9, "centre_eV": -4.1, "lower_mark_eV": -5.7, "upper_mark_eV": -1.0}}, "states_at_the_fermi_level_per_eV_per_atom": 0.35, "mean_states_per_eV_per_atom_in_ranges_from_the_fermi_level": {"−1.5 to 0 eV": 1.19, "−0.3 to 0 eV": 0.4, "0 to 0.3 eV": 0.33, "0 to 1.5 eV": 0.23}, "shares_at_the_fermi_level_percent": {"Rh 4d": 63, "Si 3p": 6, "the rest": 30}, "states_at_the_fermi_level_per_eV_per_atom_of_its_element": {"Rh 4d": 0.44, "Si 3p": 0.27}}, "ground_state": {"method": "r²SCAN", "program": "our DFT code", "energy_above_hull_meV_per_atom": 0, "magnetic_order": "none"}, "notes_on_the_results": {"notes": ["Within 1.5 eV of the Fermi level the density of states, per eV and atom and averaged over about 0.1 eV, is highest (1.74) at −1.30 eV. Within 1.5 eV of the Fermi level it is lowest (0.13) at +0.80 eV."]}, "run_times": {"this_property": ["Our DFT code, r²SCAN single point with density of states (12 atoms, 486 k-points, 2,816-point k-mesh for the density of states): 34 s on 16 vCPUs (AMD EPYC)."]}}